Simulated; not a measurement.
{"formula": "Sn2TaS2", "space_group": "P6_3/mmc", "property": "Bader charges", "method": {"name": "r²SCAN+rVV10, with Bader's analysis of the density", "program": "our DFT code", "known_error": "In our tests on over 100 crystals, our DFT code's and VASP's mean charges of an element differed by 0.01 e in the median, and by about 0.3 e at most, in perchlorates, where our DFT code's match a calculation with all the electrons."}, "notes": ["A Bader charge is not an oxidation state: in a salt it's usually smaller, and in an alloy it also counts how the atoms share the space.", "Our own script averages the atoms' charges, and gives any maximum of the density on a bond between two like atoms of a non-metal or metalloid to those atoms.", "Electrons between the atoms, as in an electride, count as an atom's unless the density has a maximum there.", "The values leave out spin–orbit coupling."], "structure": {"cell": {"a": 3.305, "c": 23.801}, "sites": [["Sn", "4f", "1/3", "2/3", 0.0565], ["Ta", "2c", "1/3", "2/3", 0.25], ["S", "4f", "1/3", "2/3", 0.6845]], "relaxed_in": "r²SCAN+rVV10", "starting_structure": "a calculated one from the Alexandria database"}, "values": {"mean_charges_e": {"Sn": 0.13, "Ta": 1.78, "S": -1.02}, "mean_basin_volumes_Å3": {"Sn": 27.7, "Ta": 12.7, "S": 22.3}}, "ground_state": {"method": "r²SCAN+rVV10", "program": "our DFT code", "energy_above_hull_meV_per_atom": 114, "magnetic_order": "none"}, "notes_on_the_results": {"notes": ["The remaining notes are on the crystal's structure and ground state.", "Spin–orbit coupling takes the ground state's density of states at the Fermi level from 0.36 to 0.44 per eV per atom."]}, "run_times": {"this_property": ["Our DFT code, r²SCAN+rVV10 single point with Bader charges (10 atoms, 675 k-points): 28 s on 4 vCPUs (AMD EPYC)."]}}